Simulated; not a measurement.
{"formula": "Ca2Rh3Au", "space_group": "R-3m", "property": "relaxed structure and formation energy", "method": {"name": "r²SCAN", "program": "dft", "known_error": "On alloys and other crystals with few anions or none in our tests, it missed measured formation enthalpies by 0.05 eV per atom and volumes by 1.5% on average. Its competing phases and elements may have used any of our builds. Put on one zero, their energies agreed within 0.13 meV per atom in nine of ten, but about one magnetic run in fifty ended in another state."}, "notes": ["A learned potential took the relaxation's first steps, and DFT finished it. No distortion of lower symmetry was looked for, except any that an order of spins or orbitals brings, so the crystal may be unstable against one.", "The values with spin–orbit coupling rest on a further run, with no atom moved and the spins started along c. All the others leave it out.", "The hull is built from a list of measured and predicted phases of these elements, in the same method. Most of those were relaxed by a learned potential and then loosely by DFT, which in a few left the potential's cell as it was.", "In our tests the cohesive energies of 22 transition metals missed by 0.4 eV per atom on average, and a compound carries its elements' errors in proportion.", "The states at the Fermi level are averaged over about 0.1 eV.", "The formation energy is relative to fcc Ca, fcc Rh and fcc Au.", "Our list of phases has no other structure of this formula, so none was compared."], "caution": "Some of these results are doubtful; see the notes after them.", "structure": {"cell": {"a": 5.353, "c": 13.314}, "sites": [["Ca", "6c", 0, 0, 0.3783], ["Rh", "9d", 0.5, 0, 0.5], ["Au", "3a", 0, 0, 0]], "relaxed_in": "r²SCAN", "before_relaxation": {"source": "a guess, made by putting other elements into another crystal's structure, and relaxing or resizing it with learned potentials", "space_group": "R-3m", "cell": {"a": 5.364, "c": 13.241}, "sites": [["Ca", "6c", 0, 0, 0.3768], ["Rh", "9d", 0.5, 0, 0.5], ["Au", "3a", 0, 0, 0]]}}, "values": {"formation_energy_eV_per_atom": -0.526, "energy_above_hull_meV_per_atom": 1, "cohesive_energy_eV_per_atom": 4.51, "band_gap_eV": 0.0, "states_at_fermi_level_per_eV_per_atom": 0.59, "unenhanced_sommerfeld_coefficient_mJ_per_K2_per_mol_of_atoms": 1.38, "density_g_per_cm3": 8.83, "volume_Å3_per_atom": 18.35, "magnetic_order": "antiferromagnetic", "kind_of_order_is_decided_in_this_method": true, "net_moment_μB_per_formula_unit": 0.0, "formation_energy_with_spin_orbit_eV_per_atom": -0.536, "band_gap_with_spin_orbit_eV": 0.0, "states_at_fermi_level_with_spin_orbit_per_eV_per_atom": 0.63, "dimensions_of_bonding": 3, "is_polar": false, "nearest_neighbours_Å": {"Rh–Rh": 2.68, "Rh–Au": 2.7, "Ca–Rh": 3.13}, "neighbours": {"Ca": "9 Rh (6 at 3.13 and 3 at 3.21 Å), 3 Au at 3.15 Å and 4 Ca (1 at 3.24 and 3 at 3.31 Å)", "Rh": "4 Rh at 2.68 Å, 2 Au at 2.70 Å and 6 Ca (4 at 3.13 and 2 at 3.21 Å) [icosahedron]", "Au": "6 Rh at 2.70 Å and 6 Ca at 3.15 Å [icosahedron]"}, "lowest_mixture_of_other_formulas": [{"formula": "CaRh2", "space_group": "P6_3/mmc", "share_of_atoms": 0.7, "formation_energy_eV_per_atom": -0.448, "structure_is_by_analogy": true}, {"formula": "Ca3Au5", "space_group": "P-62m", "share_of_atoms": 0.267, "formation_energy_eV_per_atom": -0.8, "structure_is_from": "Alexandria"}, {"formula": "Rh", "share_of_atoms": 0.033}], "energy_above_that_mixture_meV_per_atom": 1}, "notes_on_the_results": {"notes": ["The relaxed crystal is itself among the listed phases, one built by analogy with a form of Ca₂Rh₃Zn.", "Only some starts reach its moments, and DFT often gives such a metal moments that the real one lacks, so this one's may not be real."]}, "run_times": {"relaxation_and_ground_state": ["The learned potential PET-MAD, first guess at the structure, which DFT may not use (6 atoms): 13 s on 4 vCPUs (AMD EPYC).", "r²SCAN single point, 11 runs: from 6 s (6 atoms, 7×7×7 k-mesh, light settings) to 26 s (12 atoms, 200 k-points, spin-polarised, light settings) on 4 vCPUs (AMD EPYC), summing to 2.3 min.", "r²SCAN single point, 4 runs (12 atoms, spin-polarised): from 15 s (200 k-points, light settings) to 28 s (216 k-points, light settings) on 16 vCPUs (AMD EPYC), summing to 86 s.", "r²SCAN relaxation (6 atoms, 7×7×7 k-mesh, 4 steps): 8 s on 4 vCPUs (AMD EPYC).", "r²SCAN relaxation, 2 runs: 9 s (6 atoms, 9×9×9 k-mesh, 4 steps) and 14 s (12 atoms, 196 k-points, spin-polarised, 5 steps) on 16 vCPUs (AMD EPYC).", "r²SCAN single point with band energies (12 atoms, 512 k-points, bands at 98 k-points, spin-polarised): 29 s on 16 vCPUs (AMD EPYC).", "r²SCAN single point with density of states (12 atoms, 108 k-points, 864-point k-mesh for the density of states, spin-polarised): 18 s on 16 vCPUs (AMD EPYC).", "r²SCAN+SOC single point with density of states (12 atoms, 108 k-points, 864-point k-mesh for the density of states): 48 s on 16 vCPUs (AMD EPYC).", "Together these used 65 vCPU-minutes."]}}